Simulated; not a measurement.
{"formula": "K3HoV2O8", "space_group": "P-3m1", "property": "Seebeck coefficient against doping and temperature", "of": {"carriers": "electrons"}, "method": {"name": "Boltzmann equation at a constant relaxation time, on HSE06's bands without spin–orbit coupling, as our own script fitted them to its levels and r²SCAN's", "program": "Our DFT code and BoltzTraP2 26.3.1", "known_error": "In our only tests with gaps over 1 eV in r²SCAN, on three oxides and TiCoSb, whose gaps reach 2.2 eV, it fell short of all 14 measured coefficients, typically by a third. Those tests were with spin–orbit coupling."}, "notes": ["BoltzTraP2 interpolated the bands from 123 k-points that symmetry leaves distinct, and misses further points near the edges by about 2 meV.", "Each mass is that of one parabolic band with as many electrons and the same conductivity or Seebeck coefficient.", "The values without an axis are for grains of all orientations side by side.", "While one sign of carrier conducts, the coefficient depends on how the relaxation time changes with energy, and not on its length. The second set of values has scattering in proportion to the density of states, which in doped crystals missed measurements by more, nearly always falling short, and sometimes had the wrong sign.", "Doping only moves the Fermi level in the static crystal's bands, which is crude at 10²¹ per cm³. Phonon drag and polarons are left out, and whether the crystal can be so doped or so heated isn't calculated.", "The remaining notes are on the crystal's structure and ground state.", "Ho is calculated as trivalent, with its 4f electrons held in the core, so their moment and levels are left out. Its PAW file is pslibrary's, regenerated with an added f projector that was set by agreement with VASP.", "The gap in r²SCAN is usually too narrow, but the 4f levels that are left out, above all Pr's and Tb's, can really lie inside a wide gap, and make the real one narrower still."], "caution": "Some of these results are doubtful; see the notes after them.", "values": {"net_doping_per_cm3": [1e+18, 1e+19, 1e+20, 1e+21], "seebeck_coefficient_microvolt_per_K": {"300 K": [-611, -414, -223, -78], "600 K": [-709, -511, -316, -140], "900 K": [-762, -564, -367, -178]}, "seebeck_coefficient_with_scattering_by_density_of_states_microvolt_per_K": {"300 K": [-548, -351, -164, -31], "600 K": [-641, -443, -248, -77], "900 K": [-698, -500, -303, -119]}, "seebeck_coefficient_by_axis_microvolt_per_K": {"a": {"300 K": [-615, -418, -228, -84], "600 K": [-715, -517, -322, -145], "900 K": [-767, -569, -371, -182]}, "c": {"300 K": [-590, -393, -200, -34], "600 K": [-668, -469, -273, -94], "900 K": [-722, -523, -326, -142]}}, "conductivity_over_relaxation_time_1e18_per_ohm_m_s": {"300 K": [0.018, 0.17, 1.7, 14], "600 K": [0.014, 0.14, 1.4, 12], "900 K": [0.011, 0.11, 1.1, 9.7]}, "conductivity_over_relaxation_time_by_axis_1e18_per_ohm_m_s": {"a": {"300 K": [0.022, 0.22, 2.1, 18], "600 K": [0.018, 0.18, 1.8, 16], "900 K": [0.015, 0.15, 1.5, 13]}, "c": {"300 K": [0.0088, 0.088, 0.83, 4.5], "600 K": [0.0055, 0.054, 0.52, 3.4], "900 K": [0.0036, 0.035, 0.34, 2.6]}}, "fermi_level_above_the_conduction_band_bottom_eV": {"300 K": [-0.12, -0.06, 0.01, 0.12], "600 K": [-0.3, -0.18, -0.06, 0.09], "900 K": [-0.51, -0.33, -0.15, 0.05]}, "conductivity_mass_in_electron_masses": {"300 K": [1.6, 1.6, 1.7, 2.1], "600 K": [2.0, 2.0, 2.0, 2.4], "900 K": [2.5, 2.5, 2.6, 2.9]}, "seebeck_mass_in_electron_masses": {"300 K": [2.5, 2.5, 2.5, 2.7], "600 K": [2.7, 2.7, 2.7, 2.8], "900 K": [2.7, 2.7, 2.7, 2.6]}, "highest_power_factor_over_relaxation_time_1e10_W_per_m_K2_s": {"300 K": 10, "600 K": 23, "900 K": 31}, "doping_at_that_power_factor_per_cm3": {"300 K": 3e+20, "600 K": 7e+20, "900 K": 1e+21}, "seebeck_coefficient_at_that_power_factor_microvolt_per_K": {"300 K": -138, "600 K": -160, "900 K": -178}, "gap_of_these_bands_eV": 4.98}, "structure": {"cell": {"a": 5.902, "c": 7.51}, "sites": [["K", "1a", 0, 0, 0], ["K", "2d", "1/3", "2/3", 0.3182], ["Ho", "1b", 0, 0, 0.5], ["V", "2d", "1/3", "2/3", 0.7599], ["O", "2d", "1/3", "2/3", 0.9789], ["O", "6i", 0.1746, 0.8254, 0.6779]], "relaxed_in": "r²SCAN", "starting_structure": "a calculated one from the Open Quantum Materials Database"}, "ground_state": {"method": "r²SCAN", "program": "our DFT code", "energy_above_hull_meV_per_atom": 0, "magnetic_order_without_4f_moments": "none"}, "notes_on_the_results": {"notes": ["The bands are r²SCAN's, corrected by a fit to HSE06's own levels at 54 k-points. Near the edges the fit misses a point that is left out of it by about 5 meV, on average.", "The bands have a gap of 4.98 eV, against a gap of 3.80 eV in r²SCAN. The 4f electrons of Ho are held in the core. That leaves out their moments, which would scatter the carriers, and their levels, which may lie in the gap and trap them.", "Within 0.3 eV of their bottom, the conduction bands have minima at Γ (one valley, shared by 2 bands).", "These bands leave out spin–orbit coupling, which our DFT code can't give with the PAW files that we made to hold 4f in the core. It would change the coefficient wherever it splits or moves a band's edge, and may well split the electrons', which several bands share. In VASP's r²SCAN, the bands have a gap of 3.77 eV with it, and a gap of 3.79 eV without.", "The highest power factor is sought among the dopings of 10¹⁷ to 10²¹ per cm³ that give the coefficient the carriers' own sign, and leave the Fermi level within 0.5 eV of the gap. At 900 K it is still rising at one of those limits."]}, "run_times": {"this_property": ["Our DFT code, r²SCAN single point with band energies, 3 runs (14 atoms, 48 k-points): from 15 s (bands at 7 k-points) to 22 s (bands at 23 k-points) on 4 vCPUs (Intel Xeon), summing to 59 s.", "Our DFT code, r²SCAN single point with band energies (14 atoms, 48 k-points, bands at 109 k-points): 7 s on 16 vCPUs (AMD EPYC).", "Gaussian-process model of a hybrid's correction to the bands, 3 runs: 2 s each on 4 vCPUs (AMD EPYC), summing to 6 s.", "Our DFT code, HSE06 single point with band energies, 2 runs (14 atoms, 36 k-points, light settings): 2.8 min (bands at 20 k-points) and 6.9 min (bands at 27 k-points) on 16 vCPUs.", "BoltzTraP2, band interpolation and Boltzmann transport (14 atoms, 11 bands, 123 irreducible k-points): 6 s on 4 vCPUs (AMD EPYC).", "BoltzTraP2, band interpolation and search for valleys (14 atoms, 11 bands, 123 irreducible k-points): 3 s on 4 vCPUs (AMD EPYC).", "Together these used 2.7 vCPU-hours."]}}